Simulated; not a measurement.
{"material": "amorphous Si₅₀Na₃₅Li₁₅ oxide", "nominal_atomic_percent": {"Li": 6.67, "Na": 15.56, "O": 55.56, "Si": 22.22}, "how_its_cells_were_made": "The learned potential PET-MAD-S 1.6 cooled 6 melts of about 99 atoms (starting temperature 3500 to 4200 K) at 97 to 110 K/ps, with its pressure corrected to DFT's, to 45% of their starting temperature, and then to 300 K in a few ps. VASP, in r²SCAN+rVV10 without spin, then relaxed each glass's atoms and volume at 0 K. Springs kept the hot anions from pairing. So fast a quench leaves more disorder than a real glass has, and the composition may really crystallise or unmix.", "cell": "Number 3 of 6. One cell's values scatter about the glass's.", "atoms_in_the_cell": {"Li": 7, "Na": 15, "O": 55, "Si": 22}, "structure": {"method": "A learned potential's quench, last relaxed in r²SCAN+rVV10 by our DFT code.", "cubic_cell_side_angstrom": 11.014, "positions_angstrom": {"Li": [[10.65, 7.37, 0.84], [8.75, 9.9, 3.96], [10.88, 10.85, 4.5], [9.5, 1.31, 6.08], [0.01, 8.83, 6.12], [6.63, 5.26, 9.47], [5.41, 7.97, 8.43]], "Na": [[3.14, 8.22, 10.36], [1.6, 2.27, 2.76], [2.8, 10.61, 4.83], [7.98, 1.76, 9.07], [2.47, 7.12, 1.85], [5.1, 2.19, 3.11], [8.23, 9.39, 7.92], [10.06, 4.95, 3.75], [7.28, 3.9, 5.4], [3.51, 7.58, 5.78], [7.73, 4.35, 1.39], [7.86, 7.99, 0.14], [4.25, 4.01, 6.86], [3.28, 2.48, 10.6], [0.08, 8.02, 9.04]], "O": [[0.76, 10.63, 0.48], [3.82, 2.46, 8.49], [9.39, 0.4, 0.63], [4.12, 6.64, 0.54], [10.28, 8.96, 4.38], [0.66, 8.63, 2.16], [9.24, 0.78, 4.13], [4.61, 9.48, 5.22], [1.08, 1.43, 8.86], [1.36, 9.87, 8.59], [9.82, 6.89, 2.55], [5.26, 10.46, 2.44], [4.93, 3.93, 4.58], [0.99, 6.9, 4.04], [3.37, 6.0, 3.75], [8.54, 3.4, 3.58], [2.88, 9.71, 1.66], [2.12, 5.6, 5.98], [3.23, 0.08, 7.29], [10.14, 3.2, 8.81], [4.54, 10.35, 10.88], [9.9, 8.8, 10.83], [10.5, 5.4, 6.27], [0.91, 5.91, 8.43], [8.0, 6.08, 5.96], [6.91, 0.43, 10.78], [1.89, 9.05, 6.2], [1.29, 6.66, 10.92], [8.81, 5.5, 8.32], [10.83, 0.18, 6.74], [6.79, 1.59, 4.46], [7.86, 1.99, 6.81], [1.28, 4.24, 3.75], [5.51, 0.38, 8.66], [6.95, 10.61, 6.23], [3.66, 8.55, 8.19], [5.18, 1.59, 6.43], [9.72, 7.79, 7.25], [5.83, 5.85, 7.59], [1.2, 0.09, 3.17], [5.6, 5.39, 2.44], [5.99, 7.92, 1.92], [1.41, 3.89, 9.96], [5.61, 6.43, 4.94], [6.73, 6.07, 0.17], [7.91, 3.79, 10.09], [10.1, 10.85, 9.27], [6.96, 9.15, 4.1], [6.55, 9.09, 9.54], [1.2, 3.58, 7.3], [3.63, 1.32, 1.53], [7.55, 1.55, 2.06], [6.53, 8.18, 6.59], [7.69, 9.88, 1.81], [10.24, 5.22, 10.44]], "Si": [[6.71, 1.21, 6.05], [4.06, 10.81, 1.36], [7.86, 0.32, 1.07], [0.35, 0.1, 8.23], [9.28, 6.3, 6.97], [6.46, 6.56, 6.32], [10.3, 10.33, 10.83], [0.81, 5.45, 10.04], [2.63, 9.56, 7.52], [6.37, 9.29, 2.59], [5.55, 6.48, 1.15], [1.31, 10.11, 1.94], [10.8, 7.84, 3.35], [0.93, 5.15, 6.98], [5.86, 10.46, 9.93], [8.19, 1.86, 3.58], [9.2, 4.4, 9.46], [6.13, 9.37, 5.53], [1.88, 5.57, 4.31], [0.74, 2.98, 8.74], [4.89, 5.35, 3.91], [4.34, 1.16, 7.79]]}}, "density": {"method": "The volume that VASP's r²SCAN+rVV10 gave after the learned potential's quench.", "known_error": "It was 4% from the measured density (root mean square) in 45 oxide glasses and dense films.", "g_per_cm3": 2.35}, "thermal_conductivity": {"method": "Calculated by the harmonic theory of Allen and Feldman, in r²SCAN+rVV10 without spin, by our plane-wave PAW DFT code. That relaxed the cell's atoms again at its volume, to 0.003 eV/Å, and found its force constants by perturbation theory, at 500 eV and Γ. They were interpolated to 4×4×4 wavevectors, with the long-ranged forces of the Born charges. A mode's diffusivity sums its couplings to the others by the heat flux, and we gave that sum's delta function a Gaussian's standard deviation of 1.3 meV, which is four spacings of the lower half of the modes. The modes have Bose–Einstein statistics, and the structure is frozen at every temperature. Anharmonicity, the long free paths of sound waves, any electrons' heat and a film's interfaces are left out.", "known_error": "It usually reads low, and it failed its check on films. For about 55 bulk oxide glasses at room temperature, it gave a median 0.8 of the measured value, and 0.65 to 1.1 for eight in ten. About a quarter of those were measured as diffusivities, which we multiplied by our own heat capacities. For 19 oxide and nitride films the median was 0.8 too, but that range was 0.5 to 1.6, and it predicted the changes between one laboratory's films no better than assuming none. In–Zn and In–Ga–Zn oxides read 0.45 to 0.75, and no oxide of Hf or Zr could be checked. Other temperatures are nearly unchecked, and the cold values can be much lower still, as Si₃N₄'s was at 100 K.", "at_300_k_w_per_m_k": 0.785, "along_x_y_and_z_at_300_k_w_per_m_k": [0.855, 0.662, 0.837], "by_temperature_w_per_m_k": {"100 K": 0.416, "150 K": 0.564, "200 K": 0.664, "250 K": 0.734, "300 K": 0.785, "400 K": 0.853, "500 K": 0.895, "600 K": 0.922}}, "dielectric_response": {"method": "Perturbation theory in r²SCAN+rVV10 by our DFT code, on a shifted 2×2×2 mesh, with the ions' part from the harmonic modes at Γ. One soft mode can dominate that part in a cell.", "known_error": "These weren't themselves checked against measurements. In 356 oxide cells both constants were a median 2% above those of a method in VASP, whose static constant erred by about 25% against measured oxides. That one was 1.6 to 1.8 times too high for five of nine films with much La or Zr, and only 0.4 to 0.6 of the four highest measured constants, those of Nb₂O₅, SrTa₂O₆, LaLuO₃ and a bismuth borate.", "electronic_dielectric_constant": 2.25, "static_dielectric_constant": 6.88, "mean_born_charges_e": {"Li": 1.01, "Na": 1.06, "O": -1.59, "Si": 2.94}}, "run_times": ["r²SCAN+rVV10 relaxation, perturbation theory with a field and Allen–Feldman sums in our DFT code (99 atoms): 407 s on 16 vCPUs (AMD EPYC)."]}